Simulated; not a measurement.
{"formula": "Cu2ZnGeTe2S2", "space_group": "Fmm2", "property": "lattice thermal conductivity", "of": {"temperature_K": 600}, "method": {"name": "the phonons' Boltzmann equation with three-phonon, four-phonon and isotope scattering but none by electrons, and wave-like tunnelling between branches, on forces from r²SCAN", "program": "The DFT code, phono3py 4.13 and FourPhonon 1.3, with our own scripts for the force constants", "known_error": "In our tests near 300 K, some in PBEsol, crystals that were too anharmonic for this method or had imaginary modes came out at 0.3 to 4 times the measured value."}, "notes": ["Te and S are ordered here on sites with like surroundings, over which a real sample may mix them at random. The conductivity is the ordered model's. Scattering by disorder is left out, so the disordered alloy's may be several times lower, above all where it mixes unlike masses.", "In r²SCAN the crystal has no gap, or one of under 0.1 eV. Heat that electrons carry, which is most of a good metal's, is left out, and so is their scattering of phonons. In our test, InAs, InSb and black phosphorus, whose calculated gaps are under 0.1 eV, came within 13% of their measured conductivities. Cu, TiC and θ-TaN came within 15% of the lattice's part in published calculations that have that scattering, but W was 4 times as high. Al was about 2 to 3.5 times as high as published even without it. TiN, HfN, TaC and NbC, which were checked for their high values, were 4 to 9 times as high as published lattice parts.", "The supercells' electrons are smeared by 0.2 eV, which weakens any anomaly that comes from the Fermi surface.", "Wavevectors q are in the reciprocal axes of the conventional cell.", "The values leave out spin–orbit coupling.", "The remaining notes are on the crystal's structure and ground state.", "r²SCAN puts Cu's and Ag's filled d levels too high, so such a compound's gap is typically 0.6 to 1.1 eV too narrow, and can close."], "caution": "Some of these results are doubtful; see the notes after them.", "structure": {"cell": {"a": 7.926, "b": 8.093, "c": 11.292}, "sites": [["Cu", "8b", 0.25, 0.25, 0], ["Zn", "4a", 0, 0, 0.2077], ["Ge", "4a", 0, 0, 0.7165], ["Te", "8c", 0, 0.2484, 0.3559], ["S", "8d", 0.2385, 0, 0.596]], "relaxed_in": "r²SCAN", "starting_structure": "a calculated one from the Open Quantum Materials Database"}, "values": {"conductivity_W_per_m_K": null}, "ground_state": {"method": "r²SCAN", "program": "dft", "energy_above_hull_meV_per_atom": 87, "magnetic_order": "none"}, "notes_on_the_results": {"notes": ["The conductivity isn't settled, since in displacements as large as thermal motion's at 600 K the cubic forces are 30.3% of the harmonic ones, and we trust force constants of the lattice at rest only up to 30%. Its phonons' widths are on average 6.7% of their frequencies. The fitted force constants give no imaginary phonon.", "The solution itself came to 2.53 W/(m K), as a mean over directions. That and the figures below may be far off, and count as no values. In our tests, crystals that were too anharmonic mostly came out at 0.4 to 0.9 times their measured conductivities, but CuI at 4 times. The force constants were fitted to the forces in 178 randomly displaced supercells, without the long-range forces of Born charges, which need a gap.", "By direction, the solution came to 2.72 W/(m K) along a, 2.84 along b and 2.04 along c.", "The heat capacity is 1.80 MJ/(m³ K). In displacements as large as classical thermal motion's, the cubic forces are 30% of the harmonic ones. The strongest bonds set that figure, which says little of a loosely held atom. Over all the modes, most of which carry little heat, the phonons' widths are on average 6.7% of their frequencies, and would be 4.0% without four-phonon scattering. Four-phonon collisions make 24% of the scattering of those that carry the heat.", "Half of the heat is carried by phonons below 36 cm⁻¹, and nine tenths below 65, in a spectrum that reaches 314 and whose widest gap runs from 204 to 232. Half is carried by free paths of over 36 nm, in modes that hold 0.64% of the heat capacity. Half is carried by phonons that are faster than 2.1 km/s, and half by those that live longer than 16 ps. These medians follow whichever modes still carry the heat, so more scattering can raise them.", "By frequency, in steps of 10 cm⁻¹ from zero, the shares of the heat are 3, 19, 15, 20, 20, 12, 2, 3 and 1%, with 5% above 90. By branch, counted from the lowest at each wavevector, the first 6 carry 32, 35, 22, 1, 1 and 2%, and the other 18 together 6%.", "These are the 8 modes with the largest shares of the heat on this mesh of 1,260 wavevectors, each with its number of equivalent wavevectors, its frequency, speed and lifetime, and their joint share: branch 3 at q = (1/9, 1/7, 0), ×4, 31 cm⁻¹, 4.1 km/s, 36 ps, 3.0%; branch 1 at q = (1/9, 0, 0), ×2, 9 cm⁻¹, 1.8 km/s, 400 ps, 2.9%; branch 3 at q = (0, 1/7, 0), ×2, 28 cm⁻¹, 4.6 km/s, 44 ps, 2.9%; branch 2 at q = (0, 1/7, 0), ×2, 16 cm⁻¹, 2.6 km/s, 140 ps, 2.8%; branch 2 at q = (0, 0, 1/5), ×2, 15 cm⁻¹, 2.5 km/s, 130 ps, 2.6%; branch 3 at q = (0, 0, 1/5), ×2, 24 cm⁻¹, 4.0 km/s, 51 ps, 2.5%; branch 2 at q = (1/9, 0, 1/5), ×4, 17 cm⁻¹, 2.3 km/s, 95 ps, 2.4%; branch 2 at q = (0, 1/7, 1/5), ×4, 18 cm⁻¹, 2.1 km/s, 100 ps, 2.3%. The modes nearest Γ also stand for the longer waves that the mesh misses, so their shares, and those of the lowest frequencies, depend on the mesh. The four-phonon rates are sampled at random, so the lifetime and share of a mode that is scattered mostly that way can be far off.", "It would be 33% higher without four-phonon scattering, 1% higher with one isotope of each element, and the same by relaxation times, which treat every collision as resisting the flow. Tunnelling between modes gives 6% of it, or 0.15 W/(m K), which is left out of the shares of the heat above. Our own correction for the longest sound waves, which phono3py's mesh samples poorly, gives 13% of the conductivity. In grains of 100 nm, whose walls scatter every phonon, it is 1.65 W/(m K), or 65% as much. That includes 0.15 W/(m K) of tunnelling, which was calculated again with the walls' scattering added to the modes' widths. Of the heat in those grains, tunnelling aside, half is carried below 43 cm⁻¹ and nine tenths below 79, and the lowest three branches carry 83%. With tunnelling, the conductivity within such a grain is 1.94 W/(m K) along a, 1.80 along b and 1.21 along c. Tunnelling isn't calculated again for the mean values without four-phonon scattering and with one isotope of each element, but is held at 0.15 W/(m K).", "By the fitted force constants, the lowest optical mode at Γ is 60 cm⁻¹, moving the atoms mostly along a, with 38% of its kinetic energy on Zn, 17% on Cu, 17% on Te, 17% on Ge and 12% on S; and the lowest mode of the waves that double the cell, at the zone-boundary point q = (1, 0, 0), is 37 cm⁻¹, moving the atoms mostly along a, with 61% of its kinetic energy on Te and 39% on Cu. Under 40 cm⁻¹ the fit can be off by tens of cm⁻¹, and can hide a weak instability. A mode can be low because its atoms are heavy, so these shares needn't show which atom is held most loosely.", "At 600 K its phonons are strongly damped. Heat then also shifts their frequencies, which is left out, and can change the value by a third or more.", "A separate calculation of its harmonic spectrum, by frozen waves, found no imaginary mode at its own wavevectors."]}, "run_times": {"this_property": ["Drawing of randomly displaced supercells: 1 s on 4 vCPUs (AMD EPYC).", "r²SCAN single point, 182 runs: from 13 s (24 atoms, 32 k-points) to 57 s (40 atoms, 60 k-points) on 16 vCPUs (AMD EPYC), summing to 65 min.", "phono3py and FourPhonon, phonon Boltzmann transport with three-phonon scattering and randomly sampled four-phonon processes, after a fit of force constants to given forces (8 atoms, 1,260 three-phonon q-points): 3.2 min on 16 vCPUs (AMD EPYC).", "Together these used 18 vCPU-hours."]}}